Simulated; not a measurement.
{"formula": "CdZn4O5", "space_group": "I-4m2", "property": "point defect", "of": {"defect": "Cr on Zn's site", "site": ["Zn", "4e", 0, 0, 0.3914]}, "method": {"name": "HSE06 supercell at one k-point, with the atoms held where r²SCAN left them after a search in PBEsol, and corrected for its size", "program": "VASP 6.6.1, with our DFT code for the band gap and the permittivities, and pydefect 0.10.1 for the correction", "known_error": "Twelve levels of V to Ni in five semiconductors, none an oxide or halide, lay 0.2 eV too near the valence band on average and up to 0.75."}, "notes": ["VASP then ran HSE06 on four of the defect's structures and on the perfect cell, with the atoms held. Those are the states that were stable in r²SCAN or might become so, with any other spin that lay lowest in PBEsol but that neither of the two could hold, and the hybrid hasn't tested any other charge. The valence-band top is the perfect cell's highest level, moved by r²SCAN's step from its k-point to the true top, and the gap of 1.9 eV is HSE06's by our DFT code.", "Only the nearest neighbours are listed, so longer bonds may be left out.", "The remaining notes are on the crystal's structure and ground state.", "The gap of an oxide of Zn, Cd, In or tetravalent Sn in r²SCAN is often half the real one."], "caution": "Some of these results are doubtful; see the notes after them.", "values": {"host_band_gap_eV": 1.89, "stable_charges": null, "transition_levels": [{"charges": "+2/+1", "above_valence_band_eV": null, "below_conduction_band_eV": null}, {"charges": "+1/0", "above_valence_band_eV": null, "below_conduction_band_eV": null}]}, "structure": {"cell": {"a": 3.276, "c": 23.46}, "sites": [["Cd", "2a", 0, 0, 0], ["Zn", "4e", 0, 0, 0.2028], ["Zn", "4e", 0, 0, 0.3914], ["O", "2c", 0, 0.5, 0.25], ["O", "4f", 0, 0.5, 0.0615], ["O", "4f", 0, 0.5, 0.6557]], "relaxed_in": "r²SCAN", "starting_structure": "a calculated one, made by putting other elements into a structure from the Materials Project or the Crystallography Open Database and relaxing it with the learned potential PET-OMat"}, "ground_state": {"method": "r²SCAN", "program": "our DFT code", "energy_above_hull_meV_per_atom": 38, "magnetic_order": "none"}, "notes_on_the_results": {"notes": ["Charges from +4 to +2 were calculated, in a supercell of 90 atoms whose images lie 9.8 Å apart. There, at one mean-value k-point, away from Γ, VASP relaxed 21 defect structures with PBEsol, and then, with r²SCAN, the best at each charge that the defect held. A relaxation stops, often at its first step in the second functional, once it is predicted to gain under 4 meV more in the first or 8 meV in the second, and that gain is counted. One that runs out of steps may have up to 50 meV left. The size correction (after Kumagai and Oba) uses a static permittivity of 10.1 to 10.4 by axis. Of two sites it is on the one that is lowest at a charge of +4, by 0.10 eV in PBEsol. Its other charges were started only there, and on another site its levels may differ.", "As the Fermi level rises through the gap, the defect's charge seems to go from +2 to +1, then 0. (+2/+1) isn't settled: at a charge of +1, a further electron may well be held like the one before it, but this method can't show by how much. (+1/0) isn't settled: at a charge of +1, a further electron may well be held like the one before it, but this method can't show by how much. It isn't known whether the defect can turn negative.", "Counting from the valence-band top, the study from r²SCAN's energies, in the same gap, has (+3/+2) at 0.04 eV; (+2/+1) not settled; (+1/0) not settled. Not all of that study's levels are settled.", "At a charge of +2, with two unpaired electrons and 96% of the atoms' spin on one Cr, it has 4 O at 1.79 Å, where Zn had 4 O at 1.98 Å.", "At a charge of +2 at least one starting structure didn't settle, or rearranged the whole cell, and is left out. Where Cr has a partly filled d or f shell, its levels are less sure, since its structures and spins come from semilocal functionals, and a hybrid too can misplace such a shell."]}, "run_times": {"this_property": ["Our DFT code, r²SCAN single point (10 atoms, 81 k-points): 4 s on 4 vCPUs (Intel Xeon 6975P-C).", "Our DFT code, HSE06 single point (10 atoms, 144 k-points): 15 min on 16 vCPUs (AMD EPYC).", "Our DFT code, r²SCAN single point with band energies (10 atoms, 243 k-points, bands at 4 k-points): 8 s on 4 vCPUs (AMD EPYC 9R45).", "Our DFT code, r²SCAN DFPT Γ-point phonons, permittivity and Born charges with their ground state (10 atoms, 288 k-points, 1,944-point k-mesh for the density and further k-points of its own for the field's response): 9.3 min on 4 vCPUs (Intel Xeon 6975P-C).", "pydefect, finite-size charge corrections, 24 runs: 2 to 4 s each on 4 vCPUs (AMD EPYC), summing to 68 s.", "Its runs, timed or not, include those on the perfect crystal, and the semilocal search for the defect's structures."]}}